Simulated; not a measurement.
{"formula": "BaLa2Rh", "space_group": "R-3m", "property": "plasma frequency and Fermi velocity", "method": {"name": "r²SCAN", "program": "The DFT code and BoltzTraP2 26.3.1", "known_error": "In our tests on 28 metals, its plasma frequencies missed the measured ones by 13% in the median and were mostly too high, most of all in the magnets Fe and FeSn, at 1.7 and 2.6 times the measured."}, "notes": ["BoltzTraP2 interpolated the bands from 3718 irreducible k-points. The sums over the Fermi surface are at 300 K, without spin–orbit coupling. The plasma frequency is Drude's, unscreened. All electrons are taken to have one mean free path λ, which isn't calculated. Correlations that make electrons heavier are left out.", "These are the figures of the magnetic order that is given, and can change much with that order."], "caution": "The crystal's structure or ground state is in some doubt; see the notes after the results.", "structure": {"cell": {"a": 4.247, "c": 31.14}, "sites": [["Ba", "3a", 0, 0, 0], ["La", "6c", 0, 0, 0.215], ["Rh", "3b", 0, 0, 0.5]], "relaxed_in": "r²SCAN", "starting_structure": "a calculated one from the Alexandria database"}, "values": {"plasma_frequency_eV": 2.18, "rms_fermi_velocity_1e5_m_per_s": 3.14, "resistivity_times_mean_free_path_1e-16_ohm_m2": 34.5, "lowest_plasma_frequency_eV": 1.73, "highest_plasma_frequency_eV": 2.37, "resistivity_times_mean_free_path_along_best_axis_1e-16_ohm_m2": 30.0, "resistivity_times_mean_free_path_along_worst_axis_1e-16_ohm_m2": 49.3}, "ground_state": {"method": "r²SCAN", "program": "dft", "energy_above_hull_meV_per_atom": 43, "magnetic_order": "antiferromagnetic"}, "notes_on_the_results": {"notes": ["The plasma frequency is 2.37 eV in the ab plane and 1.73 along c, with a root mean square of 2.18. On their own k-mesh, these sums have 0.75 states per eV and atom at the Fermi level.", "The resistivity times λ is 30.0 × 10⁻¹⁶ Ω m² in the ab plane and 49.3 along c, with a harmonic mean of 34.5.", "The remaining notes are on the crystal's structure and ground state.", "Another structure of this formula, one from Alexandria in space group R3m, lies 18 meV per atom below the crystal.", "DFT often gives a metal weak moments that the real one lacks, so this one's may not be real."]}, "run_times": {"this_property": ["r²SCAN single point with band energies, 16 runs (8 atoms, 968 k-points, spin-polarised): from 83 s to 5.7 min (both of those: bands at 743 k-points) on 16 vCPUs, summing to 53 min.", "BoltzTraP2, band interpolation and Boltzmann transport, 5 runs (8 atoms): from 5 s (20 bands, 196 irreducible k-points) to 17 s (20 bands, 1,260 irreducible k-points) on 4 vCPUs (AMD EPYC), summing to 42 s.", "BoltzTraP2, band interpolation and Boltzmann transport (8 atoms, 20 bands, 3,718 irreducible k-points): 62 s on 32 vCPUs (Intel Xeon).", "Together these used 15 vCPU-hours."]}}